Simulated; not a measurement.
{"property": "binding of a point defect to a dislocation", "host": "GaP", "host_structure": "zinc-blende", "dislocation": "perfect screw dislocation", "burgers_vector": "1/2⟨110⟩, 3.86 Å long", "line": "⟨110⟩", "form": "glide set, reconstructed with a double period, which in r²SCAN lies 0.04 eV/Å above the lowest form found", "defect": "As in place of P", "series": ["Substitutes for P, and its vacancy, at the perfect screw dislocation (glide set) in GaP, by defect", "As in place of P at the dislocations of GaP, by dislocation"], "definition": "The defect's energy in the perfect crystal less that at its best place found at the core, each over the same cell without it, so that a positive value means attraction. The defect is defined by the atoms added and removed, and may take any shape. The main value has the Fermi level at the middle of each method's own gap, and on each side the charge that HSE06 makes stable there, among those found. The cores' own bands keep their filling.", "cell": "A periodic cell of 576 atoms, 15.4 Å long along the line, has two straight dislocations of opposite sign. Each lies 19 Å from the nearest other, and the cell was strained to cancel its mean stress, except along the line. They were begun undissociated, and the cell is too small for widely split partials. One dislocation takes the defect.", "method": "Plane-wave PAW DFT in our DFT code, at 0 K, with no vibrations or spin–orbit coupling. Every run has a cutoff of 330 eV (the middle of its fade, and below the program's default for many elements) and Gaussian smearing of 0.01 eV. r²SCAN relaxed the structures, at its own lattice. The values in HSE06 and a dielectric-dependent r²SCAN hybrid (10.7% exact exchange, which is 1/ε∞ in r²SCAN) are single points on those. Each supercell's energy follows our DFT code's search for lower electronic states, magnetic ones included. The reference is a perfect supercell of 576 atoms with the same length along the line. Forces are under 0.02 eV/Å, at the k-point (¼, ¼, ¼). Charged cells have Kumagai and Oba's correction, with r²SCAN's static permittivity (a mean of 11.4), and the two cells are aligned by the potential at the atoms farthest from the cores. A charge counts only where our own test finds its carriers bound to the defect, and not spread through the cell or along a core. A carrier that only a hybrid's own relaxation would trap is missed.", "search": "At the core the learned potential PET-MAD made 63 relaxations, from unlike sites and from random leaps. At each charge of the main search another learned potential relaxed 43 starts. DFT relaxed 38 structures: the lowest of those and some sites picked for their strain or bonding, and at other charges its own lowest and some with a bond opened. The perfect crystal was searched likewise, with 3 in DFT.", "known_errors": "This kind of calculation missed its small check against measurements. In Si, r²SCAN binds neutral O 44% and neutral B 90% more strongly than measured, and neutral Au 53% more weakly, though measurements average over sites. A weaker check of sites, mostly against images of nitride alloys, passed with 9 of 10: in eight cases in GaN, AlN and diamond (four from one experiment) r²SCAN puts the solute on the observed side of the core, as its size alone would, and in GaN it picks the dislocation that gathers more Al, but not the one that gathers more Mg. Binding energies in other hosts, and the charge levels, are unchecked. In 15 repeats, a cell with 1.8 times the atoms changed r²SCAN's binding by 0.025 eV (3%) on average, and by up to 0.08 eV (20%) for a charged dopant in GaAs. In 5, a longer line changed it by 0.016 eV (1%) on average. In 29 random cases, two searches from different seeds, one twice as wide and neither with exchanges of atoms, gave main values within 0.05 eV in 25. For a vacancy and an interstitial in SiC they differed by 0.6 and 0.7 eV (19 and 66%). In 6 cases the energy at some charge differed by over 0.1 eV, so the other charges and the levels are less sure. On 67 bindings in 14 semiconductors, r²SCAN in VASP differed by 0.024 eV (2%) on average, and at most by 0.18 eV (43%), for Cu in InP. That leaves out five in which VASP ended in another spin state, and those in which it gave no value. In 58 tests of r²SCAN, PBEsol and RPBE on small cells, these settings gave forces within 0.5% of those at 600 eV with the default cores.", "charge": {"at_the_core": 0, "in_the_perfect_crystal": 0}, "binding_energy_eV": {"r²SCAN": 0.1, "HSE06": 0.1, "dielectric-dependent r²SCAN hybrid": 0.1}, "agreement": "All find attraction. They span 0.00 eV, or 0% of their mean size.", "by_charge": {"+2": {"r²SCAN at the core": "4 Ga at 2.37–2.55 Å, 0.0 μB, but not stable while the clean core is neutral, so the core itself may hold these carriers", "r²SCAN in the perfect crystal": "leaves holes in a band"}, "+1": {"r²SCAN at the core": "4 Ga at 2.37–2.56 Å, 1.0 μB, but not stable while the clean core is neutral, so the core itself may hold these carriers", "r²SCAN in the perfect crystal": "not calculated"}, "0": {"r²SCAN at the core": "4 Ga at 2.37–2.57 Å, 0.0 μB", "r²SCAN in the perfect crystal": "4 Ga at 2.42 Å, 0.0 μB", "binding_eV": {"r²SCAN": 0.1, "HSE06": 0.1}}, "−1": {"r²SCAN at the core": "4 Ga at 2.37–2.57 Å, 1.0 μB, but not stable while the clean core is neutral, so the core itself may hold these carriers", "r²SCAN in the perfect crystal": "not calculated"}, "−2": {"r²SCAN at the core": "4 Ga at 2.37–2.57 Å, 0.0 μB, but not stable while the clean core is neutral, so the core itself may hold these carriers", "r²SCAN in the perfect crystal": "leaves electrons in a band"}}, "charge_levels": {"about": "Transitions between the charges that count, in eV above the perfect crystal's valence edge, so with no shallow, hydrogen-like ones. HSE06 has only the charges that r²SCAN makes stable, or nearly so, in or near its gap, at the core or in the crystal. The core's are given only within the window in which the clean core stays neutral, as judged by the clean array's bands and by opening a bond to trap two carriers. Here it's narrowed by a deeper trap, which separate runs found by relaxing a guest's charged form without the guest.", "r²SCAN": {"crystal's_gap": 1.85, "in_the_perfect_crystal": "none found", "window": [0.16, 1.29], "at_the_core": "none found", "binding_eV_with_the_Fermi_level_at_the_window's_ends": [0.1, 0.1]}, "HSE06": {"crystal's_gap": 2.23, "in_the_perfect_crystal": "none found", "window": [0.4, 1.68], "at_the_core": "none found", "binding_eV_with_the_Fermi_level_at_the_window's_ends": [0.13, 0.1]}}, "by_place": {"about": "r²SCAN's binding at each unlike place that it relaxed, with the charge 0 there and in the perfect crystal.", "columns": ["x from the core's middle (Å)", "y", "the clean site's volume (% over the crystal's)", "nearest atoms", "binding (eV)"], "rows": [[2.4, 2.8, 3.0, "4 Ga at 2.37–2.57 Å", 0.1], [3.6, -0.3, 2.4, "4 Ga at 2.44–2.48 Å", 0.09], [0.5, -0.4, 1.3, "3 Ga + 1 P at 2.42–2.51 Å", 0.09], [0.5, -0.4, 1.1, "3 Ga + 1 P at 2.41–2.52 Å", 0.09], [-1.8, -3.3, 3.0, "4 Ga at 2.37–2.57 Å", 0.09], [-1.0, 2.9, 4.9, "4 Ga at 2.42–2.49 Å", 0.08], [-9.6, -9.6, 0.1, "4 Ga at 2.42–2.43 Å", 0.01, "between the dislocations"], [3.9, -0.3, -4.0, "4 Ga at 2.38–2.45 Å", -0.06], [2.4, 2.8, 3.0, "4 Ga at 2.39–2.50 Å", -0.42]]}, "structures_in_r²SCAN": {"about": "Of the main states. Atoms are given in Å from the guest, with z along the line, and at the core y normal to {111}. The crystal's nearest neighbours are 2.36 Å apart. A Löwdin charge depends on its basis, and suits only a comparison of the two places.", "clean_core": {"period_ang": 7.71, "in_7.71_ang_of_line": {"rings_of_3_4_5_or_7_atoms": {"5": 4, "7": 8}, "atoms_without_their_four_usual_neighbours": {"Ga bonded to 1 Ga and 3 P": 2, "P bonded to 3 Ga and 1 P": 2}}, "shortest_and_longest_bonds_ang": {"Ga–P": [2.3, 2.52], "P–P": [2.3, 2.3], "Ga–Ga": [2.62, 2.62]}, "least_and_greatest_bond_angle_deg": [91, 127]}, "at_the_core": {"ang_from_the_core's_middle": 3.7, "clean_site's_Voronoi_volume_percent_over_the_crystal's": 3.0, "clean_site's_neighbours": {"Ga": 4}, "electron's_potential_energy_at_the_clean_site_over_the_far_atoms'_eV": -0.03, "nearest_atoms": "4 Ga at 2.37–2.57 Å", "ang_off_its_site": 0.03, "host_atoms_that_moved_over_0.3_bonds": 0, "Lowdin_charge_e": -0.08, "moment_added_to_the_cell_muB": 0.0, "atoms": ["As 0.00 0.00 0.00", "Ga -1.21 0.90 -1.83", "Ga 2.28 0.87 -0.19", "Ga 0.13 -2.37 -0.78", "Ga -1.18 0.90 2.10", "P 1.17 -3.10 1.23", "P -3.41 0.14 -1.27", "P 3.38 0.08 1.70", "P 0.02 0.06 -3.86", "P -1.16 3.26 -1.72", "P 0.02 0.06 3.88", "P 2.22 3.23 -0.03", "Ga 0.22 -2.27 3.30", "P 3.41 0.08 -2.17", "P -1.15 3.26 2.14", "Ga -3.50 -2.10 -0.36", "P -1.94 -3.21 -1.76"]}, "in_the_perfect_crystal": {"nearest_atoms": "4 Ga at 2.42 Å", "ang_off_its_site": 0.0, "host_atoms_that_moved_over_0.3_bonds": 0, "Lowdin_charge_e": -0.06, "moment_added_to_the_cell_muB": 0.0, "relaxation_volume_from_the_cell's_pressure_ang3": 4.7, "atoms": ["As 0.00 0.00 0.00", "Ga -1.14 0.81 -1.98", "Ga -1.14 0.81 1.98", "Ga 0.00 -2.42 0.00", "Ga 2.29 0.81 0.00", "P 0.00 0.00 3.87", "P 0.00 0.00 -3.87", "P 1.12 -3.16 1.94", "P 3.36 0.00 1.94", "P 1.12 -3.16 -1.94", "P 2.24 3.16 0.00", "P -2.24 -3.16 0.00", "P -1.12 3.16 1.94", "P -1.12 3.16 -1.94", "P -3.36 0.00 -1.94", "P -3.36 0.00 1.94", "P 3.36 0.00 -1.94"]}}, "run_times": ["r²SCAN relaxation of the host alone in the dipole's cell, with a search for lower electronic states, in our DFT code (576 atoms): 46 s on one H200.", "a search of a defect's sites and shapes, with the learned potential PET-MAD, 2 runs (576 atoms): 169 to 242 s each on 16 vCPUs (AMD EPYC, AMD EPYC 9755).", "r²SCAN relaxation of the defect in the dipole's cell, with a search for lower electronic states, in our DFT code, 38 runs (576 atoms): 47 to 177 s each on one H100.", "relaxations with a learned potential, and not DFT, 8 runs (576 atoms): 4 to 8 s each on one shared H100.", "r²SCAN relaxation of the host after the guest has left, in the dipole's cell, with a search for lower electronic states, in our DFT code (576 atoms): 52 s on one H100.", "HSE06 single point of the defect in the dipole's cell, with a search for lower electronic states, in our DFT code, 5 runs (576 atoms): 110 to 120 s each on one H100.", "HSE06 single point of the host alone in the dipole's cell, with a search for lower electronic states, in our DFT code (576 atoms): 79 s on one H200.", "r²SCAN relaxation of carriers that the clean core traps, in the dipole's cell, with a search for lower electronic states, in our DFT code, 4 runs (576 atoms): 43 to 82 s each on one H200.", "HSE06 single point of carriers that the clean core traps, in the dipole's cell, with a search for lower electronic states, in our DFT code (576 atoms): 101 s on one H100.", "HSE06 single point of carriers that the clean core traps, in the dipole's cell, with a search for lower electronic states, in our DFT code, 2 runs (576 atoms): 78 to 92 s each on one H200.", "dielectric-dependent r²SCAN hybrid single point of the defect in the dipole's cell, with a search for lower electronic states, in our DFT code (576 atoms): 137 s on one H100.", "dielectric-dependent r²SCAN hybrid single point of the host alone in the dipole's cell, with a search for lower electronic states, in our DFT code (576 atoms): 114 s on one H200.", "r²SCAN relaxation of the host alone in the perfect supercell, with a search for lower electronic states, in our DFT code (576 atoms): 35 s on one H200.", "r²SCAN relaxation of the defect in the perfect supercell, with a search for lower electronic states, in our DFT code (576 atoms): 50 s on one H100.", "r²SCAN relaxation of the defect in the perfect supercell, with a search for lower electronic states, in our DFT code, 2 runs (576 atoms): 55 to 65 s each on one H200.", "HSE06 single point of the defect in the perfect supercell, with a search for lower electronic states, in our DFT code (576 atoms): 106 s on one H200.", "HSE06 single point of the host alone in the perfect supercell, with a search for lower electronic states, in our DFT code (576 atoms): 79 s on one H200.", "dielectric-dependent r²SCAN hybrid single point of the defect in the perfect supercell, with a search for lower electronic states, in our DFT code (576 atoms): 137 s on one H100.", "dielectric-dependent r²SCAN hybrid single point of the host alone in the perfect supercell, with a search for lower electronic states, in our DFT code (576 atoms): 112 s on one H200."]}